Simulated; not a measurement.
{"formula": "NiMnTe", "space_group": "F-43m", "property": "magnetic ground state among collinear orders", "method": {"name": "r²SCAN", "program": "dft", "known_error": "On metals of V to Ni other than oxides and halides in our tests, it told rightly whether a magnet has a net moment or is an antiferromagnet in 82 of 96, made strong magnets' net moments 14% too large on average, and gave moments to 13 of 22 that have no magnetic order. Its competing phases and elements may have used any of our builds. Put on one zero, their energies agreed within 0.13 meV per atom in nine of ten, but about one magnetic run in fifty ended in another state."}, "notes": ["The moments are spins alone, and a site's is that within a sphere whose radius is about 0.4 of its atom's shortest bond.", "The values with spin–orbit coupling rest on a further run, with no atom moved and the spins started along c. All the others leave it out.", "The polarisation is averaged over about 0.1 eV.", "In our tests r²SCAN made most magnetic metals' net moments too large, a few by over half. A weak moment can be several times too large, and even a large one may not be real.", "r²SCAN's large moments on Mn made several metals' volumes over 5% too large in our tests."], "caution": "Some of these results are doubtful; see the notes after them.", "structure": {"cell": {"a": 5.99}, "sites": [["Ni", "4a", 0, 0, 0], ["Mn", "4c", 0.25, 0.25, 0.25], ["Te", "4d", 0.75, 0.75, 0.75]], "relaxed_in": "r²SCAN", "starting_structure": "a calculated one from the Alexandria database"}, "values": {"magnetic_order": "ferromagnetic", "kind_of_order_is_decided_in_this_method": false, "net_moment_μB_per_formula_unit": 5.0, "magnetisation_T": 1.08, "site_moments_μB": {"Ni": 0.53, "Mn": 4.12, "Te": 0.11}, "spin_polarisation_at_fermi_level_percent": 63, "whole_band_gap_of_the_insulating_spin_eV": 0.71, "with_spin_orbit": {"sizes_of_spin_moments_μB": {"Ni": 0.53, "Mn": 4.12}, "net_spin_moment_μB_per_formula_unit": 4.99}, "without_it_on_the_same_k_points": {"sizes_of_spin_moments_μB": {"Ni": 0.53, "Mn": 4.12}, "net_spin_moment_μB_per_formula_unit": 5.0}, "list_of_orders": [{"order": "parallel spins", "energy_meV_per_magnetic_atom": 0}, {"order": "spins opposed in 1/4 of the Mn–Mn pairs at 4.24 Å and half at 5.99 Å", "energy_meV_per_magnetic_atom": 2.5}, {"order": "spins opposed in half of the Mn–Mn pairs at 4.24 Å and all at 5.99 Å", "energy_meV_per_magnetic_atom": 9.4}, {"order": "spins opposed in 2/3 of the Mn–Mn pairs at 4.24 Å and 1/3 at 5.99 Å", "energy_meV_per_magnetic_atom": 13.4}]}, "ground_state": {"method": "r²SCAN", "program": "dft", "energy_above_hull_meV_per_atom": 80}, "notes_on_the_results": {"notes": ["By their coarse meshes of k-points, the list's energies can be several meV off.", "The magnetic order is undecided, since the lowest states are too close to rank with confidence. One of them has opposed spins and no net moment, and the values are for another. The pairs that Te bridges at over 140° are Mn–Te–Mn at 5.99 Å (180°).", "This is the lowest state found from six collinear starts. The list's distances and energies, per Ni or Mn atom, are from rougher runs with fewer k-points, on the structure relaxed from parallel spins. With the two compared states relaxed and with the full k-points, the best other state lies 1.6 meV per Ni or Mn atom higher. The list leaves out further states, from +15.7 up.", "It is a half-metal, with its gap in the minority spin. The polarisation's average reaches an edge of that gap, so the polarisation isn't a half-metal's 100% in the other spin, and the crystal may only be near one.", "The ground state's bands, in r²SCAN, touch or overlap only slightly, and that functional can close a real gap."]}}